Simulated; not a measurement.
{"formula": "InP", "space_group": "F-43m", "property": "sound speeds, the Debye temperature, and rough estimates of the thermal conductivity", "method": {"name": "Christoffel's equation for sound, starting from the crystal as relaxed in PBE", "program": "dft", "run_in": "PBE", "by_quantity": ["Debye temperature, longitudinal speed of sound, transverse speed of sound: PBE, from the elastic constants"], "in_general": "The elastic constants, from strained cells in the ground state's own method, give the speeds and the Debye temperature. Cahill's model gives the conductivity of a glass, and Slack's formula a rough one for the crystal, with no scattering calculated and the anharmonicity guessed from Poisson's ratio. In our test on 51 measured crystals, with r²SCAN's elastic constants, Slack's was typically off by a factor of 2.6, either way. The ground state's own program gives the stresses. Our own scripts fit the elastic constants to them, and apply the published formulas."}, "structure": {"cell": {"a": 5.959}, "sites": [["In", "4a", 0, 0, 0], ["P", "4c", 0.25, 0.25, 0.25]], "relaxed_in": "PBE", "starting_structure": "a measured one from the Crystallography Open Database"}, "values": {"longitudinal_sound_speed_of_a_polycrystal_in_km/s": 4.7, "shear_sound_speed_of_a_polycrystal_in_km/s": 2.61, "Debye_mean_of_the_sound_speeds_in_km/s": 2.88, "highest_sound_speed_in_any_direction_in_km/s": 5.0, "lowest_sound_speed_in_any_direction_in_km/s": 2.12, "acoustic_impedance_of_a_polycrystal_in_MRayl": 21.5, "Debye_temperature_from_the_elastic_constants_in_K": 288, "least_lattice_thermal_conductivity_at_300_K_by_Cahill's_model_in_W/(m_K)": 0.58, "lattice_thermal_conductivity_at_300_K_by_Slack's_formula_in_W/(m_K)": 12.8}, "notes_on_the_results": {"notes": ["Sound, from the elastic constants by the DFT code's PBE: in a polycrystal 4.70 km/s lengthwise and 2.61 in shear, from a bulk modulus of 59.5 GPa, a shear modulus of 31.2 GPa and a density of 4.58 g/cm³. Its acoustic impedance is 21.5 MRayl.", "The three waves' speeds in km/s are 4.36, 3.01 and 3.01 along a. Over all directions they range from 2.12 to 5.00.", "Debye temperature: 288 K, from a mean speed of 2.88 km/s, which is over the single crystal's directions and weights the slowest waves most.", "Cahill's model gives 0.58 W/(m K) at 300 K for the conductivity that its lattice would have as a glass, which is roughly the least that it could have.", "Slack's formula gives 13 W/(m K) at 300 K, for 2 atoms in the primitive cell and a Grüneisen parameter of 1.64, which is only guessed from Poisson's ratio, 0.28. No scattering of phonons was calculated."]}, "run_times": {"this_calculation": ["PBE relaxation in a fixed cell for the elastic constants, 2 runs (2 atoms, 19×19×19 k-mesh, 3 steps): 12 to 13 s each on 16 vCPUs (Intel Xeon)."]}}